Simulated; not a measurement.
{"series": "Decomposition of Ir(CO)2(L) in the gas", "what_changes": "the ligand L", "about": "These values are gathered from the members' own records, and the series may have further members that aren't given here. A pair of members is compared in the methods that have both. The methods disagree on it if two put it in opposite orders, each by more than any stated margin, and it's otherwise too close to tell if one is within that margin. Signs are counted likewise. A percentage is null where the mean size is within the margin. Agreement between methods doesn't show that they're right.", "quantities": [{"quantity": "log10 of the forward rate per second of the first step of decomposition, or of a ceiling on it, at 300 °C", "methods_and_checks": ["Single points in Gaussian bases in the DFT code, on PBE0-D3(BJ) structures, for the single steps that a search with the learned potential OrbMol-v2 found likeliest. Saddles have transition-state theory's rates, and bonds that break without one a ceiling, from rejoining at every collision. The rates are for 10 Pa of the vapour in 100 Pa of N2, and are forward ones alone, so less is lost where the products rejoin. Surfaces, chains and routes of several steps aren't counted, and can be far faster. Against 5 measured rates of silanes' and aluminium alkyls' eliminations at high pressure, the rates were off by a mean factor of 18.1 in ωB97M-V, 19.8 in PBE0-D3(BJ) and 86.0 in r²SCAN-D4. As free-energy barriers, in ωB97M-V, 8 differences between them of over 0.2 eV (0.68 on average) were 29% off, and 100% had the right sign. So ωB97M-V missed our pass mark (tenfold, with differences under 50% off and 85% right in sign). No transition metal's rate was checked, nor the slowing at low pressure."], "members": [{"member": "Ir(EtCp)(CO)2", "note": "In ωB97M-V at 300 °C the fastest is Ir(EtCp)(CO)2 → Ir(EtCp)(CO) + CO, which has only a ceiling. It's for single molecules, with no oligomer counted. Its own record has doubts.", "ωB97M-V": -5.8, "PBE0-D3(BJ)": -8.2, "r²SCAN-D4": -8.2, "ωB97M(2)": -8.0, "CCSD(T)": -6.9}, {"member": "Ir(Me-amd)(CO)2", "note": "In ωB97M-V at 300 °C the fastest is Ir(Me-amd)(CO)2 → Ir(Me-amd)(CO) + CO, which has only a ceiling. It's for single molecules, with no oligomer counted. Its own record has doubts.", "ωB97M-V": -5.5, "PBE0-D3(BJ)": -8.2, "r²SCAN-D4": -9.1, "ωB97M(2)": -7.1, "CCSD(T)": -6.2}, {"member": "Ir(acac)(CO)2", "note": "In ωB97M-V at 300 °C the fastest is Ir(acac)(CO)2 → Ir(acac)(CO) + CO, which has only a ceiling. It's for single molecules, with no oligomer counted. Its own record has doubts.", "ωB97M-V": -6.4, "PBE0-D3(BJ)": -9.0, "r²SCAN-D4": -9.9, "ωB97M(2)": -8.1, "CCSD(T)": -7.4}, {"member": "Ir(hfac)(CO)2", "note": "In ωB97M-V at 300 °C the fastest is Ir(hfac)(CO)2 → Ir(hfac)(CO) + CO, which has only a ceiling. It's for single molecules, with no oligomer counted. Its own record has doubts.", "ωB97M-V": -6.6, "PBE0-D3(BJ)": -9.0, "r²SCAN-D4": -7.7, "ωB97M(2)": -8.2, "CCSD(T)": -7.5}, {"member": "IrCp(CO)2", "note": "In ωB97M-V at 300 °C the fastest is IrCp(CO)2 → IrCp(CO) + CO, which has only a ceiling. It's for single molecules, with no oligomer counted. Its own record has doubts.", "ωB97M-V": -6.1, "PBE0-D3(BJ)": -8.5, "r²SCAN-D4": -8.6, "ωB97M(2)": -8.3, "CCSD(T)": -7.2}], "agreement": {"margin": 0.5, "all methods": {"on_each_member's_sign": {"agree": 5, "disagree": 0}, "on_each_pair's_order": {"agree": 1, "disagree": 2, "too_close_to_tell": 7}}, "PBE0-D3(BJ) against ωB97M-V": {"on_each_member's_sign": {"agree": 5, "disagree": 0}, "on_each_pair's_order": {"agree": 4, "disagree": 0, "too_close_to_tell": 6}, "mean_difference": -2.5, "mean_absolute_difference_as_percent_of_the_mean_size": 41.1, "mean_absolute_difference_in_changes_between_members_as_percent_of_their_mean_size": 28.6}, "r²SCAN-D4 against ωB97M-V": {"on_each_member's_sign": {"agree": 5, "disagree": 0}, "on_each_pair's_order": {"agree": 2, "disagree": 1, "too_close_to_tell": 7}, "mean_difference": -2.62, "mean_absolute_difference_as_percent_of_the_mean_size": 43.1, "mean_absolute_difference_in_changes_between_members_as_percent_of_their_mean_size": 217.9}, "ωB97M(2) against ωB97M-V": {"on_each_member's_sign": {"agree": 5, "disagree": 0}, "on_each_pair's_order": {"agree": 3, "disagree": 0, "too_close_to_tell": 7}, "mean_difference": -1.86, "mean_absolute_difference_as_percent_of_the_mean_size": 30.6, "mean_absolute_difference_in_changes_between_members_as_percent_of_their_mean_size": 64.3}, "CCSD(T) against ωB97M-V": {"on_each_member's_sign": {"agree": 5, "disagree": 0}, "on_each_pair's_order": {"agree": 4, "disagree": 0, "too_close_to_tell": 6}, "mean_difference": -0.96, "mean_absolute_difference_as_percent_of_the_mean_size": 15.8, "mean_absolute_difference_in_changes_between_members_as_percent_of_their_mean_size": 35.7}}}]}